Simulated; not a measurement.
{"formula": "ZnTe", "space_group": "F-43m", "property": "effective masses", "method": {"name": "r²SCAN+rVV10 without spin–orbit coupling or phonons, as the bare bands' conductivity masses, averaged over each edge's carriers at 300 K", "program": "The DFT code and BoltzTraP2 26.3.1", "known_error": "In our tests against HSE06 with spin–orbit coupling, r²SCAN's mean masses were 8% off for the electrons of 12 semiconductors and 13% off for the holes of nine, which were mostly too light."}, "notes": ["The distance to the next band is the least at one k-point, among the states within 0.1 eV of the edge.", "Spin–orbit coupling on its heavy atoms can change the masses markedly.", "Spin–orbit coupling splits a degenerate valence top, and in our tests on nine cubic crystals made the holes' density-of-states mass 1.8 times lighter.", "The remaining notes are on the crystal's structure and ground state.", "The gap in r²SCAN+rVV10 is typically 20 to 30% too narrow, by our tests.", "With spin–orbit coupling a gap in r²SCAN+rVV10 is usually too narrow, so it needn't be nearer the real one than the gap without."], "structure": {"cell": {"a": 6.082}, "sites": [["Zn", "4a", 0, 0, 0], ["Te", "4c", 0.25, 0.25, 0.25]], "relaxed_in": "r²SCAN+rVV10", "starting_structure": "a measured one from the Crystallography Open Database"}, "values": {"electron_mass_mₑ": 0.12, "electron_density_of_states_mass_mₑ": 0.12, "effective_density_of_conduction_states_at_300_K_per_cm3": 1e+18, "conduction_bottom_at": "Γ", "distance_to_the_next_conduction_band_eV": 2.78, "hole_mass_mₑ": 0.49, "hole_density_of_states_mass_mₑ": 1.5, "effective_density_of_valence_states_at_300_K_per_cm3": 4.7e+19, "valence_top_at": "Γ", "distance_to_the_next_valence_band_eV": 0.0}, "measured": ["The measured electron mass is 0.13 mₑ (quoted by Karazhanov et al., arXiv:cond-mat/0608107, 2006).", "The measured hole mass is 0.6 mₑ, for the heavy hole (quoted by Karazhanov et al., arXiv:cond-mat/0608107, 2006).", "Measured: electron mass 0.124 m_e.", "Measured: electron mass 0.124 m_e (conduction band edge).", "Measured: electron mass 0.12 m_e (average weighted mass).", "Measured: hole mass 0.6 m_e (300 K).", "Measured: hole mass 0.6 m_e (zinc blende, single value)."], "ground_state": {"method": "r²SCAN+rVV10", "program": "dft", "energy_above_hull_meV_per_atom": 0, "magnetic_order": "none"}, "notes_on_the_results": {"notes": ["Three bands meet at the valence top."]}, "run_times": {"this_property": ["r²SCAN+rVV10 single point with band energies, 7 runs (2 atoms, 6×6×6 k-mesh): from 4 s (bands at 45 k-points) to 13 s (bands at 320 k-points) on 4 vCPUs (Intel Xeon), summing to 56 s.", "BoltzTraP2, band interpolation and Boltzmann transport (2 atoms, 4 bands, 535 irreducible k-points): 47 s on 4 vCPUs (AMD EPYC).", "Together these used 6.9 vCPU-minutes."]}}